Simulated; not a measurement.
{"material": "amorphous SiO₂/largely crystalline HfO₂ with an oxide layer of 75% Zr and 25% Ge", "family": "dipole layers between amorphous silica and largely crystalline hafnia", "design": {"dopant": "Zr", "codopant": "Ge", "share": 25}, "added_cations_1e14_per_cm2": {"Ge": 1.81, "Zr": 5.44}, "method": "Learned potentials made this structure. NEP89 quenched the two films, and PET-MAD relaxed them, and then, with every mass set to 25 u, melted the middle of the stack at 5000 K, held it at 3200 K for 4.5 ps, cooled it to 1400 K in 9 ps and then to 100 K, and relaxed it. r²SCAN at 500 eV (PAW, Γ point, dipole correction) then relaxed it for up to 12 steps, towards 0.12 eV/Å. Atoms tagged 0 stayed where the potentials put them, and those tagged 2 moved as one body. The undoped stacks' and crystalline oxides' values were calculated beforehand in the DFT code, with the same PAW files. A threshold shift is the vacuum step of a blank, which is the same stack with a layer of HfO₂, less this stack's.", "check_against_measurements": "This method missed its check: for six elements, differences between mean shifts were 0.32 V off, where 0.25 was allowed and predicting no change gives 0.44. That supports a large change's direction, and not its size. The other quantities are unchecked. No measured shift was compared for Ge. No measured shift was compared for Zr.", "limits": "There is no silicon channel, gate metal or fixed charge, and the layer was put at the interface by hand. The potentials have no explicit long-range electrostatics. PET-MAD's energies favour large dipoles more than r²SCAN's do, so it probably exaggerates differences between layers. The slab's free faces can set its gap. The melt's height is fixed by an assumed volume for each oxide, which the added thickness mostly repeats.", "note": "This is one small glass. Its step scatters from glass to glass by 0.6 to 1.2 V, depending on the layer, so only the mean of many is a prediction. A state's shares are as the DFT code divides it among the atoms, and another division would give other shares.", "zero_of_the_shifts": "The blank only adds HfO₂ to HfO₂, which should shift nothing, yet its vacuum step lies 0.26 ± 0.05 V from that of the stack with no layer, for an unknown cause. So the zero of these shifts is unsure by about that much, and those from the blank were mostly more negative than the measured ones. This layer's mean shift is negative from the blank and positive from the stack with no layer, so the calculation doesn't show which way it moves a threshold.", "threshold_shift_of_all_cells_V": {"mean": -0.097, "standard_error": 0.07, "cells": 127, "mean_from_the_stack_with_no_layer": 0.168}, "r2SCAN": {"vacuum_step_hafnia_less_silica_eV": -3.584, "slab_gap_eV": 2.706, "highest_filled_state_shares": {"O": 0.95, "Si": 0.05, "Hf": 0.0, "Zr": 0.0, "Ge": 0.0}, "lowest_empty_state_shares": {"O": 0.46, "Si": 0.02, "Hf": 0.14, "Zr": 0.23, "Ge": 0.15}, "threshold_shift_V": 2.836, "largest_force_left_eV_per_angstrom": 0.567, "dopants": {"Ge": {"effective_coordination_number": 4.3, "oxygen_bond_angstrom": 1.808, "share_of_its_oxygens_on_Si": 0.44, "share_of_its_oxygens_on_Hf": 0.44}, "Zr": {"effective_coordination_number": 4.94, "oxygen_bond_angstrom": 2.061, "share_of_its_oxygens_on_Si": 0.32, "share_of_its_oxygens_on_Hf": 0.52}}, "Si_O_Si_bridges": 44, "oxygens_on_one_Si": 9, "O_O_bonds": 0}, "structure_from_the_learned_potentials": {"cell_angstrom": [10.5, 10.5, 29.0], "elements": "O Si Si O Si Si O O O O O O O O Si Si O Si O O Si O Si O O O O O O O O O Si Si Si Si O Si O O O O O O O O O Si Si Si O O Si O Si Si Si O O Si O Si O O O O O O O O Si O O O O Hf O Hf Hf O O Hf O O Hf O O O O O O O O O Hf O O O O Hf Hf O Hf Hf Hf O O Hf O Hf O O Hf Hf Hf O Hf O Hf Hf O Hf O O O O O O O O O O O O Hf O O Hf O O Hf Hf O O Zr O O O Zr O O O O O O O O Zr O Zr Zr Zr Ge O O O O Ge", "tags": "001111010100100111101010100001111000001110011111100001000101111000001001212112212111211222221112121212211222212222211212111111122121111222211212111111111111111111111111", "positions_angstrom": [[3.792, 8.636, 7.814], [7.759, 6.128, 6.081], [9.388, 1.178, 9.57], [4.738, 9.424, 12.426], [10.362, 8.791, 9.019], [1.326, 8.636, 11.857], [2.529, 9.743, 5.885], [4.223, 5.118, 10.012], [0.84, 8.974, 7.688], [9.538, 7.428, 8.902], [9.82, 1.981, 8.217], [0.315, 0.647, 6.197], [0.594, 8.588, 10.44], [5.934, 2.507, 5.791], [5.158, 8.145, 8.556], [7.457, 9.469, 14.05], [9.047, 4.046, 12.81], [3.188, 1.332, 9.184], [6.719, 8.023, 14.178], [5.305, 6.587, 8.173], [1.458, 0.975, 11.479], [7.894, 6.068, 7.692], [5.419, 5.328, 12.651], [7.062, 10.428, 5.745], [5.801, 2.951, 10.164], [6.581, 5.103, 5.633], [7.075, 1.338, 7.943], [5.059, 8.904, 5.508], [7.426, 7.683, 5.672], [5.064, 8.258, 10.137], [2.767, 8.028, 11.509], [5.839, 0.353, 10.49], [8.44, 5.212, 11.752], [0.003, 4.905, 6.22], [1.467, 10.311, 6.97], [2.9, 5.617, 6.014], [6.392, 8.9, 7.813], [5.436, 4.038, 6.098], [7.784, 2.662, 15.876], [4.83, 6.753, 12.264], [7.952, 1.634, 10.128], [0.161, 3.307, 6.067], [8.515, 2.015, 5.894], [6.827, 5.084, 11.899], [3.03, 0.522, 14.623], [0.102, 1.402, 10.687], [3.117, 2.826, 9.965], [5.693, 0.19, 12.061], [6.305, 1.537, 9.41], [7.073, 1.446, 6.325], [10.377, 5.223, 7.819], [4.625, 1.343, 8.522], [3.629, 8.592, 6.178], [8.864, 5.19, 10.161], [6.535, 8.962, 6.174], [9.963, 1.967, 6.597], [4.356, 5.309, 8.438], [2.022, 2.119, 12.496], [9.2, 5.596, 5.499], [4.401, 3.604, 10.582], [2.655, 0.457, 10.475], [4.347, 8.117, 11.57], [9.415, 10.09, 9.147], [1.372, 5.433, 5.546], [4.016, 4.548, 5.427], [2.956, 5.472, 7.64], [5.168, 4.098, 7.714], [2.117, 0.875, 8.044], [0.353, 3.198, 15.783], [3.246, 7.139, 5.607], [9.157, 5.873, 8.672], [7.129, 10.26, 12.724], [4.301, 7.295, 23.573], [6.164, 8.964, 17.983], [0.804, 10.11, 23.528], [6.111, 10.332, 19.472], [4.354, 9.017, 19.83], [0.803, 3.49, 22.038], [4.304, 8.741, 22.051], [9.238, 0.986, 17.637], [6.055, 4.905, 21.556], [2.443, 4.967, 19.33], [5.57, 5.397, 14.29], [9.601, 9.013, 18.08], [4.302, 3.489, 22.04], [3.03, 3.993, 14.771], [2.438, 3.478, 17.691], [6.055, 10.155, 21.566], [0.802, 4.855, 23.513], [7.801, 10.109, 23.527], [7.805, 4.856, 23.513], [2.553, 4.904, 21.557], [7.839, 3.787, 19.907], [0.692, 8.505, 16.047], [2.592, 10.31, 19.45], [7.8, 2.051, 23.569], [7.475, 6.239, 19.336], [7.8, 7.296, 23.571], [6.04, 3.636, 18.007], [6.052, 6.151, 23.143], [7.877, 7.7, 18.019], [4.301, 2.049, 23.571], [0.803, 8.743, 22.053], [0.706, 2.015, 17.498], [7.852, 2.526, 18.267], [2.554, 2.375, 21.756], [9.553, 7.628, 21.761], [7.803, 8.742, 22.052], [9.552, 10.155, 21.571], [5.935, 5.011, 19.464], [6.052, 7.628, 21.76], [2.552, 10.156, 21.568], [9.552, 6.15, 23.143], [9.551, 0.908, 23.152], [2.552, 6.151, 23.143], [0.806, 9.022, 19.923], [9.654, 5.01, 19.454], [0.803, 2.052, 23.568], [9.539, 10.418, 19.534], [6.052, 0.904, 23.15], [4.378, 1.047, 19.501], [0.767, 7.634, 18.236], [7.201, 10.47, 15.377], [2.53, 8.808, 18.073], [0.836, 3.799, 19.905], [6.14, 6.709, 16.862], [7.797, 1.094, 19.734], [9.552, 2.376, 21.757], [4.307, 10.107, 23.525], [4.315, 6.179, 19.005], [4.304, 4.855, 23.513], [9.617, 3.523, 18.036], [0.912, 6.296, 19.753], [0.815, 0.997, 19.306], [4.472, 7.881, 17.823], [9.554, 4.904, 21.555], [6.051, 2.376, 21.757], [7.802, 3.49, 22.038], [2.553, 7.63, 21.761], [4.152, 3.705, 19.794], [4.292, 2.38, 17.989], [2.553, 0.906, 23.151], [7.84, 9.009, 19.882], [0.803, 7.296, 23.572], [1.726, 4.719, 15.9], [2.043, 6.086, 17.47], [4.845, 2.167, 15.807], [8.893, 6.595, 12.49], [9.192, 4.02, 14.767], [0.769, 7.763, 13.104], [9.099, 9.363, 14.12], [0.673, 0.577, 16.104], [5.174, 1.478, 12.896], [9.605, 6.427, 17.992], [3.946, 8.46, 16.026], [1.214, 10.157, 12.416], [0.175, 5.552, 14.859], [9.566, 9.84, 16.14], [8.118, 5.664, 15.064], [2.451, 9.812, 15.973], [9.717, 7.261, 14.147], [3.534, 2.238, 13.762], [6.44, 1.495, 15.874], [4.446, 4.028, 12.232], [6.25, 1.148, 17.666], [2.778, 0.876, 17.548], [8.492, 8.015, 16.116], [6.578, 6.547, 15.162]]}, "structure_after_r2SCAN": {"cell_angstrom": [10.5, 10.5, 29.0], "elements": "O Si Si O Si Si O O O O O O O O Si Si O Si O O Si O Si O O O O O O O O O Si Si Si Si O Si O O O O O O O O O Si Si Si O O Si O Si Si Si O O Si O Si O O O O O O O O Si O O O O Hf O Hf Hf O O Hf O O Hf O O O O O O O O O Hf O O O O Hf Hf O Hf Hf Hf O O Hf O Hf O O Hf Hf Hf O Hf O Hf Hf O Hf O O O O O O O O O O O O Hf O O Hf O O Hf Hf O O Zr O O O Zr O O O O O O O O Zr O Zr Zr Zr Ge O O O O Ge", "tags": "001111010100100111101010100001111000001110011111100001000101111000001001212112212111211222221112121212211222212222211212111111122121111222211212111111111111111111111111", "positions_angstrom": [[3.792, 8.636, 7.814], [7.759, 6.128, 6.081], [9.372, 1.138, 9.545], [4.827, 9.356, 12.458], [10.347, 8.778, 8.985], [1.406, 8.563, 11.749], [2.529, 9.743, 5.885], [4.196, 5.1, 10.011], [0.84, 8.974, 7.688], [9.523, 7.413, 8.96], [9.82, 1.981, 8.217], [0.315, 0.647, 6.197], [0.62, 8.612, 10.384], [5.934, 2.507, 5.791], [5.158, 8.145, 8.556], [7.614, 9.075, 13.699], [8.962, 3.801, 12.551], [3.189, 1.295, 9.17], [6.798, 7.681, 13.853], [5.305, 6.587, 8.173], [1.457, 0.873, 11.451], [7.894, 6.068, 7.692], [5.433, 5.235, 12.538], [7.062, 10.428, 5.745], [5.856, 2.999, 10.058], [6.581, 5.103, 5.633], [7.075, 1.338, 7.943], [5.059, 8.904, 5.508], [7.426, 7.683, 5.672], [5.206, 8.254, 10.152], [2.871, 8.086, 11.332], [5.696, 0.502, 10.584], [8.432, 5.074, 11.61], [0.003, 4.905, 6.22], [1.467, 10.311, 6.97], [2.9, 5.617, 6.014], [6.392, 8.9, 7.813], [5.436, 4.038, 6.098], [7.808, 2.328, 15.364], [4.741, 6.644, 12.248], [7.931, 1.54, 10.142], [0.161, 3.307, 6.067], [8.515, 2.015, 5.894], [6.816, 5.117, 11.736], [3.252, 0.356, 14.341], [0.09, 1.305, 10.691], [3.124, 2.78, 9.956], [5.909, 0.013, 12.063], [6.301, 1.543, 9.386], [7.073, 1.446, 6.325], [10.377, 5.223, 7.819], [4.625, 1.343, 8.522], [3.629, 8.592, 6.178], [8.862, 5.057, 10.054], [6.535, 8.962, 6.174], [9.963, 1.967, 6.597], [4.356, 5.309, 8.438], [2.081, 2.007, 12.451], [9.2, 5.596, 5.499], [4.428, 3.568, 10.469], [2.669, 0.399, 10.453], [4.431, 8.064, 11.546], [9.387, 10.062, 9.102], [1.372, 5.433, 5.546], [4.016, 4.548, 5.427], [2.956, 5.472, 7.64], [5.168, 4.098, 7.714], [2.117, 0.875, 8.044], [0.528, 2.845, 15.343], [3.246, 7.139, 5.607], [9.157, 5.873, 8.672], [7.352, 9.798, 12.307], [4.374, 7.008, 23.07], [6.214, 8.684, 17.523], [0.877, 9.822, 23.025], [6.17, 10.089, 18.947], [4.395, 8.728, 19.338], [0.876, 3.202, 21.535], [4.377, 8.454, 21.548], [9.35, 0.753, 17.159], [6.128, 4.617, 21.053], [2.52, 4.694, 18.876], [5.664, 5.168, 14.15], [9.666, 8.764, 17.65], [4.375, 3.201, 21.537], [3.2, 3.839, 14.446], [2.51, 3.236, 17.267], [6.128, 9.867, 21.063], [0.875, 4.567, 23.01], [7.874, 9.821, 23.024], [7.878, 4.568, 23.01], [2.626, 4.616, 21.054], [7.907, 3.458, 19.403], [0.694, 8.121, 15.652], [2.667, 10.064, 18.953], [7.873, 1.764, 23.066], [7.66, 5.926, 18.984], [7.873, 7.008, 23.068], [6.127, 3.394, 17.52], [6.125, 5.863, 22.64], [7.946, 7.426, 17.674], [4.374, 1.762, 23.068], [0.876, 8.455, 21.55], [0.839, 1.712, 17.019], [7.885, 2.239, 17.696], [2.626, 2.087, 21.252], [9.626, 7.341, 21.258], [7.876, 8.454, 21.549], [9.624, 9.867, 21.068], [6.035, 4.758, 18.953], [6.125, 7.34, 21.257], [2.625, 9.868, 21.065], [9.625, 5.862, 22.64], [9.624, 0.62, 22.649], [2.625, 5.863, 22.64], [0.897, 8.737, 19.444], [9.686, 4.725, 18.941], [0.876, 1.764, 23.064], [9.609, 10.19, 19.057], [6.125, 0.616, 22.647], [4.46, 0.764, 19.042], [0.847, 7.378, 17.778], [7.349, 10.159, 14.96], [2.586, 8.6, 17.551], [0.889, 3.498, 19.407], [6.256, 6.369, 16.632], [7.852, 0.809, 19.202], [9.625, 2.088, 21.254], [4.38, 9.82, 23.022], [4.385, 5.917, 18.609], [4.377, 4.567, 23.01], [9.63, 3.314, 17.461], [0.979, 6.001, 19.277], [0.882, 0.719, 18.867], [4.516, 7.596, 17.395], [9.626, 4.616, 21.052], [6.124, 2.088, 21.254], [7.874, 3.203, 21.535], [2.626, 7.342, 21.258], [4.267, 3.438, 19.33], [4.394, 2.117, 17.515], [2.626, 0.618, 22.648], [7.906, 8.731, 19.416], [0.876, 7.008, 23.069], [1.828, 4.457, 15.546], [2.19, 5.87, 17.044], [4.888, 2.073, 15.465], [9.02, 6.384, 12.364], [9.252, 3.67, 14.46], [0.98, 7.557, 12.94], [9.249, 9.025, 13.775], [0.78, 0.195, 15.688], [5.766, 1.204, 13.277], [9.687, 6.19, 17.532], [4.031, 8.141, 15.572], [1.256, 10.049, 12.408], [0.294, 5.187, 14.494], [9.595, 9.598, 15.744], [8.262, 5.327, 14.899], [2.534, 9.477, 15.43], [9.948, 6.972, 13.988], [3.715, 2.138, 13.541], [6.409, 1.207, 15.143], [4.546, 3.847, 12.139], [6.27, 0.868, 17.118], [2.829, 0.665, 17.108], [8.49, 7.74, 15.744], [6.778, 6.276, 14.934]]}, "run_times": ["melt and quench of 2 cells with the learned potential PET-MAD, 64 runs (168 atoms): 2,061 to 4,903 s each on 4 vCPUs (AMD EPYC, Intel Xeon).", "r²SCAN relaxation, 128 runs (168 atoms): 101 to 600 s each on 16 vCPUs (AMD EPYC, Intel Xeon).", "HSE06 single point, 4 runs (168 atoms): 434 to 776 s each on 16 vCPUs (AMD EPYC, Intel Xeon)."]}